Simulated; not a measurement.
{"formula": "SmCrTeO6", "space_group": "P-31c", "property": "orbital make-up of the electronic states", "method": {"name": "r²SCAN+U (U = 1 eV on Cr), with Löwdin's projections of the states", "program": "our DFT code", "known_error": "In our tests on eleven compounds of Cr to Ni, VASP's U, which acts on other orbitals than our DFT code's, gave the d states 1 to 9 points more of the valence edge, in one made the lowest empty state another band's, and moved the d states' centre up by up to 0.4 eV and the anion's p down by up to 0.6 in the five where those were compared, while another choice of orbitals often changes a share by 10 to 60% of itself."}, "notes": ["Our DFT code projects the states on free atoms' orbitals, made orthogonal by Löwdin's method, and our own script averages over energy, so counts and shares are approximate.", "A shell's centre is the mean energy of the middle 80% of its filled states, over all its element's atoms, and its marks are the means around their 10% and 90% points. Its count includes its share of the bonds, so a formally empty shell has one too.", "What a shell has below the lowest energy that is counted, as in the 2s bands of N, O and F, is left out, so its count can be short.", "Energies are from the valence-band top, and states are counted down to −12 eV, or −17 for Te 5s. A shell may have gaps between its marks, so its centre is a mean and needn't be a level. Weight in a distant band can pull a mark far out, and the centre too.", "The U lowers the filled states of the shell that it acts on and raises the empty ones, so these figures depend on its size.", "The shares of the highest filled and the lowest empty state are means over any states that are degenerate with them. Those within 0.3 eV can differ, since a flatter band nearby can outweigh that state.", "The rest of the states lies in shells that aren't named, such as most elements' outer s, or in no orbital, as between the atoms. Most metals' empty p shells aren't projected on, so their neighbours' counts and shares take in part of that weight.", "The d shell of Sm is wide enough to take in part of the neighbours' states, so its weight in the filled states can be too high.", "These states are calculated without spin–orbit coupling, which would split Te 5p.", "The remaining notes are on the crystal's structure and ground state.", "Sm is calculated as trivalent, with its 4f electrons held in the core, so their moment and levels are left out. Its PAW file is pslibrary's, regenerated with an added f projector that was set by agreement with VASP.", "Sm's empty 4f level may really lie below the conduction band, and narrow the gap.", "In our tests on oxides, the gap in r²SCAN with a U missed measured ones by 0.5 eV on average, and was about as often too wide as too narrow.", "The ground state's values with spin–orbit coupling are our DFT code's without it, plus the changes that VASP finds in r²SCAN+U, since our DFT code can't add it with our PAW files that hold 4f electrons in the core.", "r²SCAN+U can choose the wrong magnetic order, or give one to a crystal that really has none."], "structure": {"cell": {"a": 5.144, "c": 10.007}, "sites": [["Sm", "2b", 0, 0, 0], ["Cr", "2c", "1/3", "2/3", 0.25], ["Te", "2d", "2/3", "1/3", 0.25], ["O", "12i", 0.009, 0.3702, 0.6427]], "relaxed_in": "r²SCAN+U (U = 1 eV on Cr)", "starting_structure": "a calculated one from the Materials Project"}, "values": {"filled_shells": {"Sm 5d": {"electrons_per_atom": 1.1, "centre_eV": -3.78, "lower_mark_eV": -6.4, "upper_mark_eV": -1.8}, "Cr 3d": {"electrons_per_atom": 4.1, "centre_eV": -1.92, "lower_mark_eV": -5.1, "upper_mark_eV": -0.2}, "Te 5s": {"electrons_per_atom": 0.7, "centre_eV": -9.88, "lower_mark_eV": -10.0, "upper_mark_eV": -7.7}, "Te 5p": {"electrons_per_atom": 1.2, "centre_eV": -6.09, "lower_mark_eV": -6.4, "upper_mark_eV": -4.5}, "O 2p": {"electrons_per_atom": 5.0, "centre_eV": -3.19, "lower_mark_eV": -6.0, "upper_mark_eV": -1.5}}, "shares_within_0.3_eV_of_the_valence_band_top_percent": {"Cr 3d": 59, "O 2p": 36, "Sm 5d": 1, "Te 5p": 1, "Te 5s": 1, "the rest": 3}, "shares_within_0.3_eV_of_the_conduction_band_bottom_percent": {"O 2p": 31, "Te 5s": 27, "Cr 3d": 19, "Sm 5d": 14, "the rest": 9}, "shares_of_the_highest_filled_state_percent": {"Cr 3d": 55, "O 2p": 42, "Sm 5d": 1, "the rest": 2}, "shares_of_the_lowest_empty_state_percent": {"O 2p": 30, "Te 5s": 22, "Cr 3d": 12, "the rest": 36}}, "ground_state": {"method": "r²SCAN+U", "program": "our DFT code", "energy_above_hull_meV_per_atom": 0, "magnetic_order_without_4f_moments": "antiferromagnetic"}, "run_times": {"this_property": ["Our DFT code, r²SCAN+U single point with density of states (36 atoms, 45 k-points, 462-point k-mesh for the density of states, spin-polarised): 8.0 min on 16 vCPUs (AMD EPYC)."]}}